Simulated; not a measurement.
{"title": "A matched pair for the selective deposition of Mo: Mo(CO)₆, with no inhibitor, on Mo(110) and on La₂O₃", "precursor": "Mo(CO)₆ [hexacarbonylmolybdenum]", "co-reactant": "H₂ [hydrogen]", "series": ["Selective deposition: each precursor, with no inhibitor, on two surfaces. The first is bare Mo(110), and the second is hydroxylated hexagonal La₂O₃(0001), with 10.0 OH per nm²", "Selective deposition: Mo(CO)₆ [hexacarbonylmolybdenum], with no inhibitor, on two surfaces. The first is bare Mo(110), and the second is each member in turn"], "method": "Plane-wave PAW DFT, on periodic slabs. Learned potentials quenched any glass and proposed the poses and paths, and r²SCAN+rVV10 refined the lowest, so it gives the structures, bond lengths and charges. The other functionals' energies are single points on those structures, with hybrids only where the slab has a gap. A lower pose or path may exist, and only a few sorts of first reaction were searched.", "known_errors": "Such calculations failed our test of whether they predict a measured selectivity. A kinetic rule, which we fixed beforehand, turned their energies into a call of growth on one surface, on the other, or with no selectivity. It was right for 22 of 50 published cases (44%), where always saying “no selectivity” is right for 25. Of the 25 selective cases it got 6 and had 3 backwards, and it called 9 of the other 25 selective. Where all the functionals agreed it was right for 19 of 38. On 24 further cases it got 11, as does that same guess. This tests the slabs, the energies and that rule together, and says nothing of any one energy's accuracy. The simpler comparisons of rates that are given here weren't tested themselves, and neither they nor the methods' agreement should be read as a forecast of whether or where a film grows. Each surface is one small, ideal patch, which is taken to stay as it is. A rate is that of the most reactive site that was found, however scarce, so a face with few such sites can seem as reactive as one with many. Steps, grain boundaries, dirt, later reactions, the precursor's decomposition in the gas and the growth of nuclei are left out, so a ratio of first steps' rates isn't a film's selectivity. This method's transition states missed our check against measurements: r²SCAN+rVV10 put 18 of 19, mostly of small molecules on silicon and metals, lower against the gas than experiments do, and was off by 0.38 eV on average (76% of their mean size, or 3.7 decades in a rate at 250 °C), and rev-vdW-DF2 by 0.30 eV (59%). A second check judged r²SCAN+rVV10's mean errors by pass marks that we fixed beforehand. Its measurements are mostly of small molecules, and its desorptions mostly of weakly bound ones, near 200 K. The 55 free-energy barriers to desorption from metals were 22% off, mostly too high, which passes, but is no better than guessing one value for all (rev-vdW-DF2 was 30% off, mostly too low, and misses). Without Au and Ag r²SCAN+rVV10's error is 32%, which would miss. The 31 on bare oxides and graphite were 18% off, which passes (rev-vdW-DF2 was 29% off, and misses). The 20 prefactors of desorption were 1.5 decades off, mostly too high, which only just passes, but is no better than guessing one value for all. The 16 free-energy barriers to a first reaction on metals were 26% off, mostly too low, which misses (rev-vdW-DF2 was 26% off, mostly too low, and misses). The 14 free-energy barriers to a layer's decomposition on metals were 51% off, mostly too high, which misses, and is no better than guessing one value for all (rev-vdW-DF2 was 50% off, and misses). The worst was four times too high, in a perfect layer that left its fragments no free site, and 3 more layers gave no value. The 10 chances that a precursor reacts at a collision were 4.2 decades off, too high in 8, which misses, and is no better than guessing one value for all (rev-vdW-DF2 was 4.0 decades off, too high in 8, and misses). About half of those references are our estimates from the dose that saturates a face, whereas the calculation is for its best site. The 12 chances that H₂ or CH₄ reacts at a collision with a metal were 1.6 decades off, too high in 12, which passes (rev-vdW-DF2 was 1.0 decades off, too high in 10, and passes). The 43 full layers' densities were 27% off, which misses. On metals the outcome was right for 42 of 43 molecules that react on heating, and 18 of 27 that leave whole, which misses. Another 5 of its slowest cases hadn't ended. No rate was checked for a precursor of Mo, Ru or Hf, on a native oxide, or for any precursor on a layer. The La₂O₃ slab isn't in its lowest form. The values here count from the slab as it was prepared, unless they say otherwise. We didn't test whether a state has taken a lower form.", "definitions": "Energies are electronic ones, in eV, with no zero-point term. A binding energy, a top and a reaction energy count from the surface and the molecule apart, and are negative where they lie lower. A reaction's top is its highest saddle, or what stands in for one, and its products may lie higher still. Its barrier is that top above the whole molecule's bound state, as it's given. No barrier was searched between that state and the gas or a path's start, so the desorption barrier is taken as the binding's size. A reaction's values are those of the site where its path was followed, and its product may lie lower at another. A table of the fastest reaction's rates takes each method's own fastest at each temperature. A star marks what is bound to the surface, and ·H a molecule or ligand that has taken up a hydrogen.", "rates": {"about": "Rates are by transition-state theory, from each named method's energies on r²SCAN+rVV10's structures, with a value for each temperature. The spread is the range of the methods' logarithms. rev-vdW-DF2 and optB88-vdW are close kin, so their agreement shows little. Gases are ideal, with their translation, rigid rotation, symmetry number and spin. Calculated vibrations are r²SCAN+rVV10's harmonic ones, of the whole molecule and of the surface's light atoms that it engages. A small imaginary one counts as real, and any under 50 cm⁻¹ is raised to that. Estimated vibrations come from a rule of ours, which turns a gas's rigid motions into soft vibrations and is fitted to calculated ones, so their prefactors are only typical ones. On 919 calculated states, most of them outside that fit, it misses the free energy's thermal part by 12% on average (about 13-fold in a rate at 280 °C), and by far more with bulky ligands, so it's shifted to match a like calculated state where there is one. Every site is taken to cover 0.2 nm², to match the calculated one, to ignore its neighbours and to trap each molecule that strikes it while it's empty. Desorption follows from that by detailed balance. “At once” marks a constant over kT/h, about 10¹³ s⁻¹, where this theory fails and no spread is given. A reaction's rate is how fast an unreacted site is converted for good, if that were its only reaction. A product can fall back until its by-product leaves, or until a further step uses it up, which is assumed to take a second. Only the time that a site spends unreacted is counted, so a rate can exceed that step's. An H atom that splits off an arriving molecule on a metal is assumed not to return. The rate includes the wait for a molecule, so it can't exceed the collisions, and methods that all reach that limit may still differ on the barrier. Tunnelling, other conformers and a weakly bound molecule's free gliding are left out, so the spread isn't the whole error. These are single steps on an ideal face, and not rates of growth.", "celsius": [150, 250, 350], "pressures_Pa": {"precursor": 10, "co-reactant": 100}}, "surfaces": {"Mo(110)": {"is": "bare Mo(110)", "work_function_eV": {"r²SCAN+rVV10": 4.74}}, "La₂O₃": {"is": "hydroxylated hexagonal La₂O₃(0001), with 10.0 OH per nm²", "note": "The ending has many forms. This is the lowest that a search found in this cell, and an adsorbate may bring about a lower one.", "slab's_band_edges_from_the_vacuum_eV": {"r²SCAN+rVV10": {"highest_filled": -4.61, "lowest_empty": -0.85}, "HSE06-D3(BJ)": {"highest_filled": -5.22, "lowest_empty": -0.83}}}}, "precursor_on_the_clean_surfaces": {"Mo(110)": {"cell": "1.12 nm², 64 atoms before the gas, 3×3 k-points and 540 eV", "doubts": ["Some of these results are doubtful; see the notes after them."], "whole_molecule": {"held_by": "9 bonds between its C and the face's Mo, 4 bonds between its Mo and the face's Mo and 5 bonds between its O and the face's Mo", "shortest_distances_Å": {"its C to the face's Mo": 2.02, "its Mo to the face's Mo": 2.69, "its O to the face's Mo": 2.12}, "its_most_stretched_bond": "Mo–C, by 22%", "bader_charge_of_the_bound_molecule_e": -3.18, "binding_energy_eV": {"r²SCAN+rVV10": -5.35, "rev-vdW-DF2": -4.77, "optB88-vdW": -4.51, "spread": "0.84 eV (16%)"}, "vibrations": "calculated", "desorption": {"log10_prefactor_per_second_at_250_C": 20.0, "log10_rate_constant_per_second": {"r²SCAN+rVV10": [-44.3, -32.0, -23.7], "rev-vdW-DF2": [-37.4, -26.4, -19.0], "optB88-vdW": [-34.3, -23.9, -16.9], "spread": [10.0, 8.1, 6.8]}}}, "fastest_reaction_by_r²SCAN+rVV10_at_250_C": {"equation": "Mo(CO)₆ → Mo(CO)₅* + CO*", "doubts": ["Some of these results are doubtful; see the notes after them."], "sort": "scission of its Mo–CO bond", "lengths_at_its_top_Å": {"Mo–C, parting": 2.7}, "bader_charge_of_the_gas's_atoms_at_its_end_e": -3.06, "barrier_eV": {"r²SCAN+rVV10": 0.04, "rev-vdW-DF2": 0.15, "optB88-vdW": 0.19, "spread": "0.15 eV"}, "top_eV": {"r²SCAN+rVV10": -5.31, "rev-vdW-DF2": -4.62, "optB88-vdW": -4.32, "spread": "0.99 eV (19%)"}, "reaction_energy_eV": {"r²SCAN+rVV10": -5.92, "rev-vdW-DF2": -5.3, "optB88-vdW": -5.03, "spread": "0.89 eV (15%)"}, "vibrations": "calculated", "log10_prefactor_per_second_at_250_C": 12.5, "notes_on_the_results": {"doubts": ["One of its bonds parts where no saddle was located, so its saddle is that of another stage.", "Its reaction energy is that of a lower form of the product, to which no way was calculated."]}}, "notes_on_the_results": {"doubts": ["The bound molecule has a bond far longer than in the gas (Mo–C, by 22%), so it's only loosely called whole."]}}, "La₂O₃": {"cell": "1.20 nm², 108 atoms before the gas, 1×1 k-points and 540 eV", "whole_molecule": {"held_by": "1 hydrogen bond between its O and the face's H", "shortest_distances_Å": {"its O to the face's H": 2.27}, "bader_charge_of_the_bound_molecule_e": -0.05, "binding_energy_eV": {"r²SCAN+rVV10": -0.55, "rev-vdW-DF2": -0.38, "optB88-vdW": -0.57, "HSE06-D3(BJ)": -0.71, "ωB97M-V": -0.54, "spread": "0.33 eV (60%)"}, "vibrations": "calculated", "desorption": {"log10_prefactor_per_second_at_250_C": 16.9, "log10_rate_constant_per_second": {"r²SCAN+rVV10": [11.6, 12.6, "at once"], "rev-vdW-DF2": ["at once", "at once", "at once"], "optB88-vdW": [11.4, 12.5, "at once"], "HSE06-D3(BJ)": [9.7, 11.1, 12.0], "ωB97M-V": [11.7, 12.7, "at once"]}}}, "fastest_reaction_by_r²SCAN+rVV10_at_250_C": {"equation": "Mo(CO)₆ → MoC₆O₆*, with new covalent bonds, and then H₂O leaves to the gas, having formed from the face's own OH groups", "doubts": ["Some of these results are doubtful; see the notes after them."], "sort": "a reaction in which the face's O–H bond parts", "lengths_at_its_top_Å": {"O–H, parting": 0.98, "C–O, forming": 2.01}, "barrier_eV": {"r²SCAN+rVV10": 0.47, "rev-vdW-DF2": 0.51, "optB88-vdW": 0.49, "HSE06-D3(BJ)": 0.51, "ωB97M-V": 0.67, "spread": "0.20 eV (43%)"}, "top_eV": {"r²SCAN+rVV10": -0.08, "rev-vdW-DF2": 0.13, "optB88-vdW": -0.08, "HSE06-D3(BJ)": -0.2, "ωB97M-V": 0.13, "spread": "0.33 eV"}, "reaction_energy_with_the_by_product_in_the_gas_eV": {"r²SCAN+rVV10": -0.36, "rev-vdW-DF2": -0.22, "optB88-vdW": -0.33, "HSE06-D3(BJ)": -0.65, "ωB97M-V": -0.11, "spread": "0.54 eV (150%)"}, "desorption_barrier_of_the_by_product_eV": {"r²SCAN+rVV10": 1.0, "rev-vdW-DF2": 0.9, "optB88-vdW": 0.94, "HSE06-D3(BJ)": 1.02, "ωB97M-V": 0.95, "spread": "0.12 eV (12%)"}, "vibrations": "calculated and estimated", "log10_prefactor_per_second_at_250_C": 12.7, "notes_on_the_results": {"doubts": ["One of its bonds parts where no saddle was located, so its saddle is that of another stage.", "Its by-product was taken away and the rest relaxed. A short scan of any bond that held it met nothing harder than the reaction itself, but no saddle was searched for, so the rate is an upper limit."]}}, "other_reactions": [{"equation": "Mo(CO)₆ → Mo(CO)₅* + CO", "r²SCAN+rVV10": {"top_eV": 0.41, "reaction_energy_with_the_by_product_in_the_gas_eV": -0.32}}]}}, "co_reactant_on_the_clean_surface": {"Mo(110)": {"cell": "1.12 nm², 64 atoms before the gas, 3×3 k-points and 510 eV", "whole_molecule": {"held_by": "2 bonds between its H and the face's Mo", "shortest_distances_Å": {"its H to the face's Mo": 1.88}, "its_most_stretched_bond": "H–H, by 17%", "bader_charge_of_the_bound_molecule_e": -0.17, "binding_energy_eV": {"r²SCAN+rVV10": -0.5, "rev-vdW-DF2": -0.4, "optB88-vdW": -0.35, "spread": "0.15 eV (30%)"}, "vibrations": "calculated", "desorption": {"log10_prefactor_per_second_at_250_C": 14.5, "log10_rate_constant_per_second": {"r²SCAN+rVV10": [9.2, 10.2, 10.9], "rev-vdW-DF2": [10.3, 11.1, 11.7], "optB88-vdW": [10.9, 11.6, 12.1], "spread": [1.7, 1.4, 1.2]}}}, "fastest_reaction_by_r²SCAN+rVV10_at_250_C": {"equation": "H₂ → H* + H*", "sort": "scission of its H–H bond", "lengths_at_its_top_Å": {"H–H, parting": 1.06}, "bader_charge_of_the_gas's_atoms_at_its_end_e": -0.98, "barrier_eV": {"r²SCAN+rVV10": 0.05, "rev-vdW-DF2": 0.07, "optB88-vdW": 0.08, "spread": "0.03 eV"}, "top_eV": {"r²SCAN+rVV10": -0.45, "rev-vdW-DF2": -0.34, "optB88-vdW": -0.27, "spread": "0.18 eV (40%)"}, "reaction_energy_eV": {"r²SCAN+rVV10": -1.62, "rev-vdW-DF2": -1.41, "optB88-vdW": -1.33, "spread": "0.29 eV (18%)"}, "vibrations": "calculated"}, "log10_rate_of_the_fastest_reaction_per_site_per_second": {"r²SCAN+rVV10": [6.3, 6.2, 6.2], "rev-vdW-DF2": [6.3, 6.2, 6.1], "optB88-vdW": [6.2, 6.2, 6.1], "spread": [0.1, 0.0, 0.1]}}}, "comparison": {"about": "These are calculated steps on ideal slabs, and no forecast of whether or where a film grows, even where the methods agree. A rule that we built on such steps called 22 of 50 published cases of selective deposition rightly (44%), where always saying “no selectivity” gets 25. What follows comes from the same states as the rates above. The precursor's uptake is how often an empty site gains it for at least a second. Where the bound molecule stays that long, every collision is assumed to count, less any that a calculated saddle before that state turns back. Otherwise it's the collisions times the chance of its likeliest reaction that leaves its central atom there. It has a range where a product can fall back or carry that atom off, or where the whole molecule, if it ignored its neighbours, would fill most sites but leaves within a second, as the further step that uses that state up takes a second or no time. Where r²SCAN+rVV10 has a by-product leave within that second, its calculated exit is the further step, and gives no range.", "log10_of_the_precursor's_uptake_on_Mo(110)_over_that_on_La₂O₃": {"r²SCAN+rVV10": [4.3, 4.3, 4.2], "rev-vdW-DF2": [6.8, 6.3, 6.0], "optB88-vdW": [4.3, 4.3, 4.2], "spread": [2.5, 2.0, 1.8]}, "at_250_C": "By r²SCAN+rVV10, on Mo(110) the precursor binds by 5.4 eV and stays, and is assumed to be taken up at every collision, which is an upper limit, as any barrier on its way in is left out. On Mo(110) its bound state already has a bond far longer than in the gas, and so is partly reacted. On La₂O₃ the precursor is taken up by reacting (Mo(CO)₆ → MoC₆O₆*, with new covalent bonds, and then H₂O leaves to the gas, having formed from the face's own OH groups), at about 10^0 s⁻¹. On La₂O₃ part of that reaction's way has no calculated top, so the rate may be too high. Its calculated uptake is at least tenfold faster on Mo(110) by all 3 methods."}, "run_times": {"about": "Measured hours of all the calculations that this pair draws on, most of which other records share. A card is a GPU.", "programs": ["dft", "dft", "PET-MAD-S 1.6.0", "simple-dftd3 1.7"], "r²SCAN+rVV10": {"core_hours": 331.88}, "rev-vdW-DF2": {"core_hours": 20.18}, "optB88-vdW": {"core_hours": 23.07}, "HSE06-D3(BJ)": {"core_hours": 23.7}, "ωB97M-V": {"core_hours": 95.04, "card_hours": 0.01}, "searches, and other runs": {"core_hours": 69.94, "card_hours": 0.05}}}